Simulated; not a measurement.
{"formula": "TmIr3B2", "space_group": "P6/mmm", "property": "surface energy and work function", "of": {"face": "(0 0 0 1)", "terminations": ["3 Ir, with TmB2 at 1.56 Å beneath it as cut", "TmB2, with 3 Ir at 1.56 Å beneath it as cut"]}, "method": {"name": "r²SCAN on a slab", "program": "our DFT code", "known_error": "In our r²SCAN tests, work functions were 0.2 eV too low on average and up to 0.7 (37 faces of 16 crystals), and five elements' mean surface energies within 21% of measurement; compounds' are untested."}, "notes": ["The surface stress is rough: in our test on one face of a metal, it went from 0.8 to 1.9 N/m with the mesh and the thickness.", "The cut breaks 23.6 Ir–B (2.21 Å), 23.6 Tm–Ir (3.12 Å), 11.8 Ir–Ir (3.11 Å) and 3.9 Tm–Tm (3.11 Å) bonds per nm², for the two new faces together.", "The slab's two sides differ, so its energy and stress are their means, and any pair of numbers is in the order of the terminations.", "The slab is bare and stoichiometric. A learned potential (PET-OMat) chose its cut and starting positions, from which r²SCAN relaxed it, with its middle held. A reconstruction may have been missed, and no other thickness was tried.", "The values leave out spin–orbit coupling.", "The remaining notes are on the crystal's structure and ground state.", "Tm is calculated as trivalent, with its 4f electrons held in the core, so their moment and levels are left out. Its PAW file is pslibrary's, regenerated with an added f projector that was set by agreement with VASP.", "The ground state's values with spin–orbit coupling are our DFT code's without it, plus the changes that VASP finds in r²SCAN, since our DFT code can't add it with our PAW files that hold 4f electrons in the core."], "caution": "Some of these results are doubtful; see the notes after them.", "structure": {"cell": {"a": 5.42, "c": 3.112}, "sites": [["Tm", "1a", 0, 0, 0], ["Ir", "3g", 0.5, 0, 0.5], ["B", "2c", "1/3", "2/3", 0]], "relaxed_in": "r²SCAN", "starting_structure": "a calculated one from the Materials Project", "slab": {"atoms": 30, "thickness_A": 15.6, "surface_cell": {"a": 5.42, "b": 5.42, "gamma": 120.0}}}, "values": {"mean_surface_energy_J_per_m2": 2.43, "work_function_eV": [5.33, 3.1], "mean_tensile_surface_stress_averaged_over_directions_N_per_m": 2.8, "outer_atoms_move_out_from_slab_middle_A": [{"Ir": -0.24}, {"Tm": 0.15, "B": -0.09}]}, "ground_state": {"method": "r²SCAN", "program": "our DFT code", "energy_above_hull_meV_per_atom": 5, "magnetic_order_without_4f_moments": "none"}, "notes_on_the_results": {"notes": ["Relaxing forms new B–B bonds of 1.81 Å.", "The final run, on a finer mesh than the relaxation's, leaves forces of up to 0.09 eV/Å, so the moves are rough.", "Another cut of this face gives 2.4 J/m².", "Another cut of this face gives 2.33 J/m²."]}, "run_times": {"this_property": ["The learned potential PET-OMat, first guess at the structure, which DFT may not use (6 atoms): 11 s on 4 vCPUs (AMD EPYC).", "The learned potential PET-OMat, screening and relaxations of candidate slabs, 3 runs (at most 112 atoms): from 38 s (1 face) to 4.6 min (11 faces) on 16 vCPUs (AMD EPYC), summing to 6.7 min.", "Our DFT code, r²SCAN relaxation in a fixed cell, 6 runs (cell with vacuum): from 34 s (18 atoms, 84 k-points, 5 steps) to 2.4 min (72 atoms, 20 k-points, 9 steps) on 16 vCPUs, summing to 7.7 min.", "Our DFT code, r²SCAN single point, 8 runs: from 12 s (12 atoms, 1,260 k-points) to 2.1 min (72 atoms, 42 k-points, cell with vacuum) on 16 vCPUs, summing to 8.3 min.", "Our DFT code, r²SCAN single point, 3 runs (6 atoms): from 19 s (2,100 k-points) to 67 s (2,592 k-points) on 4 vCPUs (Intel Xeon), summing to 2.5 min.", "Together these used 6.2 vCPU-hours.", "These runs were for 6 cuts of its faces together."]}}